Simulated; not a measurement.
{"formula": "Hf4Zr3N8", "space_group": "C2/m", "property": "Bader charges", "method": {"name": "r²SCAN, with Bader's analysis of the density", "program": "our DFT code", "known_error": "In our tests on over 100 crystals, our DFT code's and VASP's mean charges of an element differed by 0.01 e in the median, and by about 0.3 e at most, in perchlorates, where our DFT code's match a calculation with all the electrons."}, "notes": ["Sites are numbered by element in the order of the structure's list, and are given only where an element's atoms differ by 0.05 e or more.", "A Bader charge is not an oxidation state: in a salt it's usually smaller, and in an alloy it also counts how the atoms share the space.", "Our own script averages the atoms' charges, and gives any maximum of the density on a bond between two like atoms of a non-metal or metalloid to those atoms.", "Electrons between the atoms, as in an electride, count as an atom's unless the density has a maximum there.", "The values leave out spin–orbit coupling."], "structure": {"cell": {"a": 9.056, "b": 9.059, "c": 6.398, "beta": 134.91}, "sites": [["Hf", "2a", 0, 0, 0], ["Hf", "2c", 0, 0, 0.5], ["Hf", "4e", 0.25, 0.25, 0], ["Zr", "2d", 0, 0.5, 0.5], ["Zr", "4f", 0.25, 0.25, 0.5], ["N", "4g", 0, 0.2399, 0], ["N", "4h", 0, 0.2471, 0.5], ["N", "4i", 0.2369, 0, 0.4785], ["N", "4i", 0.2381, 0, 0.9957]], "relaxed_in": "r²SCAN", "starting_structure": "a calculated one from the Alexandria database"}, "values": {"mean_charges_e": {"Hf": 2.21, "Zr": 2.1, "N": -1.89}, "charges_of_unlike_sites_e": {"Hf1": 2.27, "Hf2": 2.21, "Hf3": 2.18, "N1": -1.86, "N2": -2.0, "N3": -1.85, "N4": -1.86}, "mean_basin_volumes_Å3": {"Hf": 10.8, "Zr": 11.3, "N": 13.6}}, "ground_state": {"method": "r²SCAN", "program": "our DFT code", "energy_above_hull_meV_per_atom": 32, "magnetic_order": "none"}, "run_times": {"this_property": ["Our DFT code, r²SCAN single point with Bader charges (15 atoms, 8×8×8 k-mesh): 23 s on 16 vCPUs (AMD EPYC)."]}}